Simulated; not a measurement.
{"formula": "Ca2NiRhZn", "space_group": "Imm2", "property": "electric field gradients and quadrupole couplings", "method": {"name": "r²SCAN", "program": "our DFT code", "known_error": "In our tests on 74 crystals, 83 quadrupole couplings of various elements lay typically 10% from the measured ones, and within 25% four times in five, though small ones can be far off."}, "notes": ["The gradients are for atoms at rest. Vzz is the tensor's principal value of largest size. A coupling is the size of eQVzz/h, for the isotope's tabulated quadrupole moment Q (Stone, IAEA, INDC(NDS)-0833, 2021).", "The gradient at Ni is less sure than the known error says. In our repeats of gradients over 0.3 × 10²¹ V/m² that passed our other checks, our DFT code's and VASP's sizes differed by over a quarter at 17 of 48 sites of Ni and 12 of 44 of Ir, against 4% of all others."], "caution": "Some of these results are doubtful; see the notes after them.", "values": {"sites": {"Ca": {"Vzz_1e21_V_per_m2": -2.81, "asymmetry": 0.87, "isotope": "43Ca", "quadrupole_coupling_size_MHz": 2.77, "highest_NQR_line_MHz": 0.546}, "Ni": {"Vzz_1e21_V_per_m2": -4.4, "asymmetry": 0.33, "isotope": "61Ni", "quadrupole_coupling_size_MHz": 17.2, "highest_NQR_line_MHz": 8.76}, "Rh": {"Vzz_1e21_V_per_m2": -9.4, "asymmetry": 0.52}, "Zn": {"Vzz_1e21_V_per_m2": 7.67, "asymmetry": 0.61, "Vzz_axis": "along b", "isotope": "67Zn", "quadrupole_coupling_size_MHz": 22.6, "highest_NQR_line_MHz": 6.39}}}, "structure": {"cell": {"a": 4.119, "b": 8.709, "c": 5.423}, "sites": [["Ca", "4d", 0, 0.2994, 0], ["Ni", "2a", 0, 0, 0.2561], ["Rh", "2a", 0, 0, 0.7249], ["Zn", "2b", 0, 0.5, 0.502]], "relaxed_in": "r²SCAN", "starting_structure": "a calculated one from the Open Quantum Materials Database"}, "ground_state": {"method": "r²SCAN", "program": "our DFT code", "energy_above_hull_meV_per_atom": 0, "magnetic_order": "none"}, "notes_on_the_results": {"notes": ["At Ca, Ni and Rh, a coarser mesh of k-points may change the gradient by up to a quarter, or by 0.04 × 10²¹ V/m² where it is small.", "Where the asymmetry is near 1, Vzz's sign and axis say little."]}, "run_times": {"this_property": ["Our DFT code, r²SCAN single point with electric field gradients (5 atoms, 4,000 k-points): 20 s on 16 vCPUs (AMD EPYC).", "Our DFT code, r²SCAN single point with electric field gradients (5 atoms, 1,920 k-points): 47 s on 4 vCPUs (AMD EPYC).", "Together these used 8.5 vCPU-minutes."]}}